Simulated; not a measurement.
{"formula": "Ge3Si13", "space_group": "P1", "property": "point defect", "of": {"defect": "Ga on Ge's site", "site": ["Ge", "1a", 0.5001, 0.8155, 0.062]}, "method": {"name": "r²SCAN supercell at one k-point, searched from several starting structures in PBEsol, corrected for its size, and set against HSE06's band edges", "program": "VASP 6.6.1, with our DFT code for the band edges and the permittivity, and pydefect 0.10.1 for the correction", "known_error": "Twenty-four acceptors' levels were 0.26 eV from measured ones on average, and mostly too deep; formation energies were 0.5 eV off for Schottky and Frenkel pairs, nearly all in halides, and a like calculation of neutral oxygen vacancies was 0.8 eV off."}, "notes": ["Only the nearest neighbours are listed, so longer bonds may be left out."], "values": {"host_band_gap_eV": 1.1, "stable_charges": [0, -1], "transition_levels": [{"charges": "0/-1", "above_valence_band_eV": 0.03, "below_conduction_band_eV": 1.07, "kind": "shallow acceptor"}], "formation_energy_with_fermi_level_at_valence_band_top_eV": {"0": 0.86, "-1": 0.89}, "formation_energy_with_fermi_level_in_mid_gap_eV": 0.34, "growth_for_these_energies": {"favours_the_defect": "most", "chemical_potentials_from_elements_at_0_K_eV": {"Ga": 0.0, "Ge": 0.0}, "in_equilibrium_with": ["elemental Ga", "elemental Ge"]}}, "structure": {"cell": {"a": 6.714, "b": 10.254, "c": 10.255, "alpha": 81.78, "beta": 70.9, "gamma": 83.74}, "sites": [["Ge", "1a", 0, 0, 0], ["Ge", "1a", 0.0008, 0.3736, 0.8759], ["Ge", "1a", 0.3724, 0.6059, 0.046], ["Ge", "1a", 0.5001, 0.8155, 0.062], ["Ge", "1a", 0.8728, 0.6735, 0.3581], ["Ge", "1a", 0.8739, 0.5506, 0.7305], ["Si", "1a", 0.0004, 0.2499, 0.2506], ["Si", "1a", -0.0003, 0.8787, 0.3754], ["Si", "1a", 0.0002, 0.755, 0.7478], ["Si", "1a", 0.0025, 0.498, 0.4966], ["Si", "1a", 0.3723, 0.8614, 0.2995], ["Si", "1a", 0.3725, 0.7369, 0.6708], ["Si", "1a", 0.3736, 0.1109, 0.5464], ["Si", "1a", 0.3746, 0.2329, 0.1717], ["Si", "1a", 0.3747, 0.4839, 0.4215], ["Si", "1a", 0.378, 0.9884, 0.9176], ["Si", "1a", 0.3794, 0.3597, 0.7941], ["Si", "1a", 0.4931, 0.6882, 0.4384], ["Si", "1a", 0.4962, 0.5636, 0.8082], ["Si", "1a", 0.499, 0.0631, 0.3134], ["Si", "1a", 0.5004, 0.1896, 0.9363], ["Si", "1a", 0.5008, 0.3127, 0.5613], ["Si", "1a", 0.5001, 0.4338, 0.1894], ["Si", "1a", 0.5002, 0.9393, 0.6854], ["Si", "1a", 0.8718, 0.1713, 0.857], ["Si", "1a", 0.8725, 0.0487, 0.2369], ["Si", "1a", 0.8722, 0.4203, 0.1126], ["Si", "1a", 0.8748, 0.2968, 0.4835], ["Si", "1a", 0.8739, 0.9249, 0.6084], ["Si", "1a", 0.8776, 0.7947, 0.982], ["Si", "1a", 0.9948, 0.6234, 0.1228], ["Si", "1a", 0.9994, 0.1264, 0.6239]], "relaxed_in": "r²SCAN", "starting_structure": "a calculated one from the Open Quantum Materials Database"}, "ground_state": {"method": "r²SCAN", "program": "our DFT code", "energy_above_hull_meV_per_atom": 5, "magnetic_order": "none"}, "notes_on_the_results": {"notes": ["Charges from +1 to −1 were calculated, in a supercell of 64 atoms whose images lie 10.3 Å apart. There, at one mean-value k-point, away from Γ, VASP relaxed ten defect structures with PBEsol, and then, with r²SCAN, the best at each charge that the defect held. A relaxation stops, often at its first step in the second functional, once it is predicted to gain under 4 meV more in the first or 8 meV in the second, and that gain is counted. One that runs out of steps may have up to 50 meV left. The size correction (after Kumagai and Oba) uses a static permittivity of 12.2. Of three sites it is on the one that is lowest at a charge of −1, by 0.02 and 0.06 eV in PBEsol. Its other charges were started only there, and on another site its levels may differ. Of the six sites that Ge has, only three were calculated.", "Aligned by the mean electrostatic potential, HSE06's valence-band top lies 0.24 eV below r²SCAN's, and its conduction-band bottom 0.10 eV above r²SCAN's, whose gap is 0.76 eV with the supercell's settings. Unless it is said below, a deep level stays put while those edges move, so its depth changes by that edge's shift.", "The level (0/−1) is shallow: no deeper state of its hole was found by a search that began in PBEsol, and a hydrogen-like model with a calculated band mass of 0.33 free-electron masses binds it by roughly 0.03 eV.", "At a charge of −1, it has 3 Si at 2.39 Å and 1 Ge at 2.42 Å, where Ge had 3 Si at 2.40 Å and 1 Ge at 2.45 Å.", "These energies put the crystal 5 meV per atom above its competing phases of other formulas, which is within the functional's error, so it is taken as level with them, which narrows the chemical potentials' range or fixes them.", "With the Fermi level less than 0.21 eV below the conduction-band bottom its energy is below zero, so it would form until it had pushed the Fermi level back.", "The remaining notes are on the crystal's structure and ground state.", "At its size, the gap in r²SCAN is typically 20 to 40% too narrow, by our tests, and can be under half the real one."]}, "run_times": {"this_property": ["Our DFT code, r²SCAN single point (32 atoms, 18 k-points): 2.0 min on 4 vCPUs (AMD EPYC 7R43).", "Our DFT code, HSE06 single point with band energies (32 atoms, 18 k-points, bands at 7 k-points): 9.7 min on 32 vCPUs (AMD EPYC).", "Our DFT code, r²SCAN single point with band energies (32 atoms, 40 k-points, bands at 4 k-points): 44 s on 4 vCPUs (AMD EPYC 9R45).", "Our DFT code, r²SCAN DFPT Γ-point phonons, permittivity and Born charges with their ground state (32 atoms, 40 k-points, 105-point k-mesh for the density and further k-points of its own for the field's response): 8.2 min on 16 vCPUs (AMD EPYC).", "pydefect, finite-size charge corrections, 9 runs: 2 s each on 4 vCPUs, summing to 18 s.", "Its runs, timed or not, include those on the perfect crystal, and any on an element, but not those behind its hull of competing phases."]}}